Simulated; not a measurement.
{"material": "amorphous SiO₂/largely crystalline HfO₂ with an oxide layer of 50% Nd and 50% U, at 3.6×10¹⁴ cations/cm²", "family": "thinner and thicker dipole layers between amorphous silica and largely crystalline hafnia", "design": {"dopant": "U", "codopant": "Nd", "share": 50, "cations": 4}, "added_cations_1e14_per_cm2": {"Nd": 1.81, "U": 1.81}, "method": "Learned potentials made this structure. NEP89 quenched the two films, and PET-MAD relaxed them, and then, with every mass set to 25 u, melted the middle of the stack at 5000 K, held it at 3200 K for 4.5 ps, cooled it to 1400 K in 9 ps and then to 100 K, and relaxed it. r²SCAN in our DFT code at 500 eV (PAW, Γ point, dipole correction) then relaxed it for up to 12 steps, towards 0.12 eV/Å. Atoms tagged 0 stayed where the potentials put them, and those tagged 2 moved as one body. The undoped stacks' and crystalline oxides' values were calculated beforehand in our DFT code, with the same PAW files. A threshold shift is the vacuum step of a blank, which is the same stack with a layer of HfO₂, less this stack's. The learned potential is poor for open 4f shells, so it melted La in place of Nd, and only the DFT relaxation tells the two apart. There Nd is trivalent, with its 4f electrons held in the core, so their levels are left out of the gap. The blank's layer has as many cations as this one. What HSE06 adds to the blank is taken from a blank with eight. No cell was tested for whether bonds still join the silica to the hafnia.", "check_against_measurements": "At this dose the method failed its check. With La, Al and Y, mean shifts from the blank were 0.165 V off, where predicting no shift gives 0.166, though the three came out in the measured order. From the stack with no layer, which wasn't the check's zero, they were 0.05 V off. The measured values were interpolated or scaled from other doses, and the other elements and quantities are unchecked at this one. No measured shift was compared for Nd. No measured shift was compared for U.", "limits": "There is no silicon channel, gate metal or fixed charge, and the layer was put at the interface by hand. The potentials have no explicit long-range electrostatics. PET-MAD's energies favour large dipoles more than r²SCAN's do, so it probably exaggerates differences between layers. The slab's free faces can set its gap. The melt's height is fixed by an assumed volume for each oxide, which the added thickness mostly repeats.", "note": "This is one small glass. Its step scatters from glass to glass by 0.6 to 1.2 V, depending on the layer, so only the mean of many is a prediction. A state's shares are as our DFT code divides it among the atoms, and another division would give other shares.", "caution": "Some of these results are doubtful; see the notes after them.", "zero_of_the_shifts": "The blank only adds HfO₂ to HfO₂, which should shift nothing, yet its vacuum step lies 0.21 ± 0.05 V from that of the stack with no layer, for an unknown cause. So the zero of these shifts is unsure by about that much, and those from the blank were mostly more negative than the measured ones.", "threshold_shift_of_all_cells_V": {"mean": -0.228, "standard_error": 0.063, "cells": 125, "mean_from_the_stack_with_no_layer": -0.016}, "r2SCAN": {"vacuum_step_hafnia_less_silica_eV": -1.515, "slab_gap_eV": 1.279, "highest_filled_state_shares": {"O": 0.95, "Si": 0.03, "Hf": 0.0, "U": 0.0, "Nd": 0.01}, "lowest_empty_state_shares": {"O": 0.1, "Si": 0.0, "Hf": 0.0, "U": 0.89, "Nd": 0.0}, "threshold_shift_V": 0.187, "largest_force_left_eV_per_angstrom": 0.561, "dopants": {"Nd": {"effective_coordination_number": 5.43, "oxygen_bond_angstrom": 2.402, "share_of_its_oxygens_on_Si": 0.5, "share_of_its_oxygens_on_Hf": 0.5}, "U": {"effective_coordination_number": 4.01, "oxygen_bond_angstrom": 1.979, "share_of_its_oxygens_on_Si": 0.2, "share_of_its_oxygens_on_Hf": 0.7}}, "Si_O_Si_bridges": 44, "oxygens_on_one_Si": 8, "O_O_bonds": 0}, "structure_from_the_learned_potentials": {"cell_angstrom": [10.5, 10.5, 28.0], "elements": "O Si O O Si O O O Si O O O Si Si O O Si O O Si Si Si O O O O O O O Si Si O O Si O Si Si O Si O O O O O O O Si O O Si O Si O Si O Si O O O Si O O O Si O O Si Si O O O O O O Hf O O Hf O Hf O Hf O O Hf O O O O O O Hf O O Hf Hf O O Hf O Hf O O O O O O Hf Hf Hf O Hf O Hf Hf O Hf O O O O Hf O O O Hf Hf O O Hf O O O Hf O O Hf O O O Hf O O O U O O O U O O O O Nd Nd O O", "tags": "1110100111100111100000000110110111001101000010001111101001101001000010112221222212112121221121211111221121111122211211221122122112221211122212211111111111111", "positions_angstrom": [[1.681, 7.746, 14.575], [8.947, 10.482, 13.764], [6.0, 6.206, 9.039], [5.727, 4.44, 7.277], [4.198, 8.086, 11.756], [9.86, 3.636, 5.877], [4.069, 10.345, 7.616], [7.683, 7.942, 10.553], [0.548, 1.687, 11.88], [6.846, 3.886, 9.65], [5.705, 8.165, 12.397], [3.89, 1.062, 5.273], [5.192, 7.603, 6.061], [6.031, 1.156, 10.852], [0.892, 4.815, 9.958], [3.226, 5.747, 9.049], [1.634, 6.115, 9.25], [2.062, 2.992, 5.626], [9.553, 6.292, 6.035], [6.739, 4.906, 8.434], [4.602, 10.347, 6.07], [10.162, 10.208, 6.503], [0.714, 2.523, 7.813], [4.682, 3.587, 5.189], [3.867, 2.398, 7.532], [8.132, 9.356, 12.83], [2.07, 1.183, 12.28], [0.279, 1.008, 5.706], [8.861, 2.244, 9.059], [8.603, 8.714, 9.369], [3.622, 2.554, 5.912], [1.436, 7.382, 10.205], [4.714, 1.353, 11.801], [7.026, 8.858, 11.729], [6.201, 0.14, 6.238], [4.479, 6.776, 8.905], [2.709, 6.596, 14.142], [0.47, 1.479, 10.295], [4.22, 1.172, 8.558], [3.166, 0.888, 9.801], [7.399, 4.626, 5.301], [4.439, 8.884, 5.363], [8.222, 4.952, 7.748], [5.248, 6.187, 5.266], [5.629, 1.434, 9.294], [1.017, 6.368, 7.742], [5.783, 4.693, 5.684], [9.318, 7.638, 8.371], [10.349, 5.897, 12.207], [0.041, 4.597, 11.323], [3.378, 9.516, 11.809], [3.329, 0.593, 11.4], [9.897, 0.911, 12.715], [8.778, 4.847, 6.201], [6.438, 10.128, 10.946], [7.301, 9.563, 6.74], [8.658, 9.953, 5.962], [0.693, 3.3, 12.185], [3.34, 7.027, 12.666], [10.303, 7.266, 7.126], [7.308, 2.037, 11.275], [10.142, 0.188, 8.057], [4.367, 7.405, 7.431], [8.068, 3.027, 10.228], [7.586, 9.566, 8.343], [0.325, 8.695, 6.472], [10.347, 1.604, 8.824], [0.586, 2.57, 6.198], [9.064, 3.966, 11.049], [6.732, 8.081, 6.338], [9.684, 9.387, 10.337], [4.349, 7.773, 10.182], [8.859, 9.486, 20.797], [5.36, 6.764, 20.996], [1.86, 8.238, 22.382], [3.686, 5.456, 19.137], [3.601, 1.842, 22.806], [0.106, 0.401, 21.276], [5.353, 4.234, 20.799], [0.106, 5.65, 21.282], [9.692, 6.541, 14.954], [5.362, 8.237, 22.386], [2.136, 5.547, 17.134], [3.603, 8.217, 18.632], [7.107, 0.4, 21.283], [5.585, 8.042, 17.092], [7.105, 1.839, 22.811], [0.091, 2.795, 19.012], [0.11, 9.533, 22.749], [1.857, 6.763, 20.994], [6.952, 3.15, 15.363], [8.897, 4.121, 18.583], [1.856, 1.514, 20.99], [7.093, 0.182, 19.119], [8.854, 2.986, 22.387], [1.947, 9.418, 18.666], [3.692, 0.204, 19.036], [1.067, 8.158, 17.488], [7.367, 1.562, 16.595], [1.936, 5.138, 14.074], [1.854, 2.985, 22.383], [7.113, 9.533, 22.759], [9.193, 2.858, 16.857], [7.993, 0.824, 14.73], [3.609, 7.094, 22.806], [3.115, 1.454, 15.123], [4.361, 3.403, 16.222], [5.397, 4.051, 18.752], [0.165, 1.552, 17.526], [3.749, 6.648, 17.385], [0.106, 1.839, 22.807], [3.607, 5.65, 21.281], [8.858, 6.764, 20.995], [3.549, 1.528, 17.246], [1.815, 4.252, 18.604], [8.856, 1.516, 20.993], [10.487, 8.046, 15.778], [8.792, 8.134, 17.178], [3.612, 9.536, 22.757], [0.111, 7.091, 22.81], [0.092, 10.466, 19.122], [8.696, 9.508, 18.696], [5.365, 9.484, 20.801], [5.357, 1.512, 20.997], [3.749, 2.902, 18.736], [8.86, 8.237, 22.383], [7.106, 5.649, 21.284], [8.455, 5.336, 17.037], [1.795, 2.839, 17.071], [3.606, 0.4, 21.28], [7.097, 4.282, 22.76], [1.863, 9.485, 20.796], [8.93, 0.384, 17.217], [5.354, 2.988, 22.385], [5.473, 0.635, 17.054], [5.518, 5.491, 17.234], [5.423, 9.477, 18.572], [8.848, 4.236, 20.802], [7.111, 7.09, 22.811], [1.854, 4.234, 20.8], [7.21, 6.865, 17.644], [0.099, 4.282, 22.756], [3.602, 4.285, 22.757], [3.941, 6.374, 15.221], [2.334, 3.11, 14.443], [0.066, 5.303, 19.12], [7.142, 5.406, 19.208], [0.51, 2.726, 14.809], [5.472, 4.547, 15.111], [6.97, 2.926, 18.232], [1.868, 0.32, 17.222], [6.784, 5.564, 14.309], [4.073, 3.672, 13.665], [0.276, 8.138, 11.915], [9.136, 4.475, 14.898], [7.104, 8.19, 19.123], [10.03, 9.562, 14.547]]}, "structure_after_r2SCAN": {"cell_angstrom": [10.5, 10.5, 28.0], "elements": "O Si O O Si O O O Si O O O Si Si O O Si O O Si Si Si O O O O O O O Si Si O O Si O Si Si O Si O O O O O O O Si O O Si O Si O Si O Si O O O Si O O O Si O O Si Si O O O O O O Hf O O Hf O Hf O Hf O O Hf O O O O O O Hf O O Hf Hf O O Hf O Hf O O O O O O Hf Hf Hf O Hf O Hf Hf O Hf O O O O Hf O O O Hf Hf O O Hf O O O Hf O O Hf O O O Hf O O O U O O O U O O O O Nd Nd O O", "tags": "1110100111100111100000000110110111001101000010001111101001101001000010112221222212112121221121211111221121111122211211221122122112221211122212211111111111111", "positions_angstrom": [[2.565, 8.027, 14.772], [9.2, 10.626, 13.535], [5.996, 6.194, 9.054], [5.727, 4.44, 7.277], [4.308, 8.144, 11.685], [9.86, 3.636, 5.877], [4.069, 10.345, 7.616], [7.793, 7.957, 10.577], [0.682, 1.809, 11.81], [6.867, 3.888, 9.652], [5.809, 8.191, 12.363], [3.89, 1.062, 5.273], [5.192, 7.603, 6.061], [6.062, 1.174, 10.821], [0.912, 4.8, 9.859], [3.228, 5.77, 9.088], [1.637, 6.146, 9.241], [2.062, 2.992, 5.626], [9.553, 6.292, 6.035], [6.739, 4.906, 8.434], [4.602, 10.347, 6.07], [10.162, 10.208, 6.503], [0.714, 2.523, 7.813], [4.682, 3.587, 5.189], [3.867, 2.398, 7.532], [8.273, 9.442, 12.778], [2.168, 1.255, 12.245], [0.279, 1.008, 5.706], [8.835, 2.172, 9.039], [8.638, 8.758, 9.343], [3.622, 2.554, 5.912], [1.393, 7.358, 10.241], [4.755, 1.415, 11.77], [7.124, 8.912, 11.719], [6.201, 0.14, 6.238], [4.479, 6.776, 8.905], [3.199, 6.697, 14.106], [0.596, 1.603, 10.231], [4.22, 1.172, 8.558], [3.184, 0.876, 9.792], [7.399, 4.626, 5.301], [4.439, 8.884, 5.363], [8.222, 4.952, 7.748], [5.248, 6.187, 5.266], [5.646, 1.433, 9.268], [1.017, 6.368, 7.742], [5.783, 4.693, 5.684], [9.318, 7.638, 8.371], [10.308, 5.796, 12.151], [0.083, 4.561, 11.203], [3.497, 9.562, 11.822], [3.395, 0.607, 11.377], [9.893, 1.18, 12.49], [8.778, 4.847, 6.201], [6.487, 10.15, 10.925], [7.301, 9.563, 6.74], [8.658, 9.953, 5.962], [0.842, 3.413, 12.152], [3.459, 7.043, 12.522], [10.303, 7.266, 7.126], [7.318, 2.057, 11.276], [10.142, 0.188, 8.057], [4.367, 7.405, 7.431], [8.077, 2.994, 10.196], [7.586, 9.566, 8.343], [0.325, 8.695, 6.472], [10.347, 1.604, 8.824], [0.586, 2.57, 6.198], [9.144, 3.885, 10.966], [6.732, 8.081, 6.338], [9.698, 9.478, 10.296], [4.407, 7.866, 10.106], [9.872, 10.09, 20.258], [6.372, 7.367, 20.458], [2.873, 8.841, 21.843], [4.76, 6.056, 18.59], [4.614, 2.445, 22.267], [1.119, 1.005, 20.737], [6.365, 4.838, 20.261], [1.119, 6.254, 20.744], [10.481, 7.166, 14.26], [6.374, 8.84, 21.848], [2.994, 6.18, 16.764], [4.326, 8.791, 17.917], [8.12, 1.003, 20.744], [6.436, 8.515, 16.661], [8.118, 2.443, 22.272], [1.16, 3.466, 18.376], [1.122, 10.136, 22.21], [2.87, 7.366, 20.456], [7.984, 3.582, 14.935], [9.91, 4.721, 18.091], [2.869, 2.117, 20.451], [8.181, 0.731, 18.422], [9.866, 3.59, 21.848], [2.755, 9.969, 18.191], [4.643, 0.722, 18.587], [1.227, 8.986, 17.402], [8.338, 1.963, 16.375], [2.268, 5.317, 14.14], [2.867, 3.589, 21.845], [8.125, 10.136, 22.221], [10.076, 3.388, 16.441], [8.37, 0.905, 14.634], [4.622, 7.697, 22.267], [4.134, 1.82, 14.735], [5.582, 3.696, 15.948], [6.364, 4.577, 18.213], [1.149, 2.12, 16.914], [4.699, 7.152, 16.846], [1.119, 2.442, 22.268], [4.62, 6.254, 20.742], [9.871, 7.367, 20.456], [4.527, 2.0, 16.877], [2.784, 4.799, 18.124], [9.869, 2.12, 20.455], [11.167, 8.539, 15.381], [9.395, 8.748, 16.394], [4.624, 10.139, 22.219], [1.123, 7.694, 22.272], [1.071, 11.254, 18.663], [9.853, 9.918, 18.099], [6.377, 10.087, 20.262], [6.37, 2.116, 20.458], [4.662, 3.459, 18.312], [9.873, 8.84, 21.845], [8.119, 6.252, 20.746], [9.553, 5.97, 16.54], [2.884, 3.413, 16.445], [4.619, 1.003, 20.741], [8.11, 4.885, 22.222], [2.876, 10.088, 20.258], [10.048, 0.85, 16.636], [6.366, 3.591, 21.847], [6.371, 1.085, 16.682], [6.518, 5.955, 16.619], [6.417, 10.014, 18.071], [9.861, 4.839, 20.264], [8.124, 7.693, 22.273], [2.867, 4.838, 20.262], [8.098, 7.377, 17.113], [1.112, 4.885, 22.218], [4.615, 4.888, 22.219], [4.684, 6.465, 14.793], [3.012, 3.241, 14.092], [1.05, 5.922, 18.646], [8.106, 5.958, 18.667], [1.326, 2.483, 14.677], [6.394, 4.833, 14.639], [7.958, 3.459, 17.868], [2.816, 0.818, 16.737], [7.638, 5.941, 13.846], [4.629, 4.074, 13.405], [0.085, 8.072, 11.889], [10.061, 4.974, 14.47], [8.133, 8.731, 18.588], [10.545, 9.808, 13.956]]}, "notes_on_the_results": {"known_limit": "Where our DFT code holds a lanthanide's 4f shell in the core, it uses pslibrary's PAW files with an added f projector. That projector was set by agreement with VASP, so a repeat in VASP isn't wholly independent. "}, "run_times": ["melt and quench of 2 cells with the learned potential PET-MAD, 64 runs (157 atoms): 1,991 to 5,179 s each on 4 vCPUs (AMD EPYC, Intel Xeon).", "r²SCAN relaxation in our DFT code, 126 runs (157 atoms): 367 to 2,082 s each on 16 vCPUs (AMD EPYC, Intel Xeon).", "HSE06 single point in our DFT code, 4 runs (157 atoms): 545 to 947 s each on 16 vCPUs (AMD EPYC)."]}